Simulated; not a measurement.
{"formula": "HfZrSnC", "space_group": "P6_3mc", "property": "orbital make-up of the electronic states", "method": {"name": "r²SCAN, with Löwdin's projections of the states", "program": "our DFT code", "known_error": "In our tests on 61 crystals, our DFT code and VASP agreed within 0.05 eV on a centre and 1 point on a share nine times in ten, but another choice of orbitals often changes a share by 10 to 60% of itself, and typically moves a centre by 0.1 eV, or by 0.3 for an early metal's d and 0.7 for a metal's p."}, "notes": ["Our DFT code projects the states on free atoms' orbitals, made orthogonal by Löwdin's method, and our own script averages over energy, so counts and shares are approximate.", "A shell's centre is the mean energy of the middle 80% of its filled states, over all its element's atoms, and its marks are the means around their 10% and 90% points. Its count includes its share of the bonds, so a formally empty shell has one too.", "Energies are from the Fermi level, and states are counted down to −17 eV. A shell may have gaps between its marks, so its centre is a mean and needn't be a level. Weight in a distant band can pull a mark far out, and the centre too.", "Densities of states are of both spins, and are converged to about 5%, except beside narrow peaks and in dips. Those at the Fermi level are averaged over about 0.1 eV, so beside a steep edge they take in its tail.", "The rest of the states lies in shells that aren't named, such as most elements' outer s, or in no orbital, as between the atoms. Most metals' empty p shells aren't projected on, so their neighbours' counts and shares take in part of that weight.", "These states are calculated without spin–orbit coupling, which would split Hf 5d and Sn 5p."], "values": {"filled_shells": {"Hf 5d": {"electrons_per_atom": 3.0, "centre_eV": null, "lower_mark_eV": null, "upper_mark_eV": -0.8}, "Zr 4d": {"electrons_per_atom": 3.0, "centre_eV": -2.86, "lower_mark_eV": null, "upper_mark_eV": -0.6}, "Sn 5s": {"electrons_per_atom": 1.4, "centre_eV": -7.77, "lower_mark_eV": -10.0, "upper_mark_eV": -3.7}, "Sn 5p": {"electrons_per_atom": 2.8, "centre_eV": -3.2, "lower_mark_eV": null, "upper_mark_eV": -1.4}, "C 2p": {"electrons_per_atom": 3.3, "centre_eV": -3.71, "lower_mark_eV": -5.2, "upper_mark_eV": -2.7}}, "states_at_the_fermi_level_per_eV_per_atom": 0.39, "mean_states_per_eV_per_atom_in_ranges_from_the_fermi_level": {"−1.5 to 0 eV": 0.29, "−0.3 to 0 eV": 0.31, "0 to 0.3 eV": 0.39, "0 to 1.5 eV": 0.46}, "shares_at_the_fermi_level_percent": {"Zr 4d": 41, "Hf 5d": 32, "Sn 5p": 15, "C 2p": 4, "Sn 5s": 1, "the rest": 7}, "states_at_the_fermi_level_per_eV_per_atom_of_its_element": {"Hf 5d": 0.5, "Zr 4d": 0.64, "Sn 5s": 0.023, "Sn 5p": 0.23, "C 2p": 0.064}}, "structure": {"cell": {"a": 3.35, "c": 14.563}, "sites": [["Hf", "2b", "1/3", "2/3", 0], ["Zr", "2b", "1/3", "2/3", 0.3299], ["Sn", "2b", "1/3", "2/3", 0.664], ["C", "2a", 0, 0, 0.4182]], "relaxed_in": "r²SCAN", "starting_structure": "a calculated one from the Open Quantum Materials Database"}, "ground_state": {"method": "r²SCAN", "program": "our DFT code", "energy_above_hull_meV_per_atom": 8, "magnetic_order": "none"}, "notes_on_the_results": {"notes": ["Part of Hf 5d lies far down, among the s bands, which pull its lower mark down to −8.6 eV, and can pull its centre too, which comes out at −3.23 eV, so neither is given as a value.", "Part of Zr 4d lies far down, among the s bands, which pull its lower mark down to −7.6 eV, so that isn't given as a value.", "Part of Sn 5p lies far down, among the s bands, which pull its lower mark down to −7.2 eV, so that isn't given as a value.", "Within 1.5 eV of the Fermi level the density of states, per eV and atom and averaged over about 0.1 eV, is highest (0.63) at +1.45 eV. Within 1.5 eV of the Fermi level it is lowest (0.24) at −0.90 eV."]}, "run_times": {"this_property": ["Our DFT code, r²SCAN single point with density of states (8 atoms, 432 k-points, 2,645-point k-mesh for the density of states): 81 s on 4 vCPUs (AMD EPYC)."]}}